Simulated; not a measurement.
{"formula": "AgPuF6", "space_group": "P-31c", "property": "orbital make-up of the electronic states", "method": {"name": "r²SCAN+U (U = 1 eV on Pu), with Löwdin's projections of the states", "program": "dft", "known_error": "We haven't tested it with a U on an f shell, and without a U another choice of orbitals often changes a share by 10 to 60% of itself, and typically moves a centre by 0.1 eV, or by 0.3 for an early metal's d and 0.7 for a metal's p."}, "notes": ["The DFT code projects the states on free atoms' orbitals, made orthogonal by Löwdin's method, and our own script averages over energy, so counts and shares are approximate.", "A shell's centre is the mean energy of the middle 80% of its filled states, over all its element's atoms, and its marks are the means around their 10% and 90% points. Its count includes its share of the bonds, so a formally empty shell has one too.", "What a shell has below the lowest energy that is counted, as in the 2s bands of N, O and F, is left out, so its count can be short.", "Energies are from the valence-band top, and states are counted down to −12 eV. A shell may have gaps between its marks, so its centre is a mean and needn't be a level. Weight in a distant band can pull a mark far out, and the centre too.", "The U lowers the filled states of the shell that it acts on and raises the empty ones, so these figures depend on its size.", "In reality the 5f states of Pu are much changed by spin–orbit coupling and by correlation, which are left out, so their figures are only a rough guide.", "The shares of the highest filled and the lowest empty state are means over any states that are degenerate with them. Those within 0.3 eV can differ, since a flatter band nearby can outweigh that state.", "The rest of the states lies in shells that aren't named, such as most elements' outer s, or in no orbital, as between the atoms. Most metals' empty p shells aren't projected on, so their neighbours' counts and shares take in part of that weight.", "The d shell of Pu is wide enough to take in part of the neighbours' states, so its weight in the filled states can be too high.", "The remaining notes are on the crystal's structure and ground state.", "r²SCAN+U can choose the wrong magnetic order, or give one to a crystal that really has none."], "caution": "The crystal's structure or ground state is in some doubt; see the notes after the results.", "structure": {"cell": {"a": 5.544, "c": 10.979}, "sites": [["Ag", "2c", "1/3", "2/3", 0.25], ["Pu", "2b", 0, 0, 0], ["F", "12i", 0.0371, 0.3202, 0.1119]], "relaxed_in": "r²SCAN+U (U = 1 eV on Pu)", "starting_structure": "a calculated one from the Alexandria database"}, "values": {"filled_shells": {"Ag 4d": {"electrons_per_atom": 9.8, "centre_eV": -0.74, "lower_mark_eV": -2.8, "upper_mark_eV": -0.1}, "Pu 6d": {"electrons_per_atom": 1.2, "centre_eV": -4.64, "lower_mark_eV": -5.5, "upper_mark_eV": -3.9}, "Pu 5f": {"electrons_per_atom": 4.5, "centre_eV": -2.86, "lower_mark_eV": -4.4, "upper_mark_eV": -1.1}, "F 2p": {"electrons_per_atom": 5.4, "centre_eV": -3.91, "lower_mark_eV": -5.2, "upper_mark_eV": -2.7}}, "shares_within_0.3_eV_of_the_valence_band_top_percent": {"Ag 4d": 77, "F 2p": 12, "Pu 5f": 8, "Pu 6d": 1, "the rest": 2}, "shares_within_0.3_eV_of_the_conduction_band_bottom_percent": {"Pu 5f": 90, "F 2p": 7, "Ag 4d": 1, "the rest": 3}, "shares_of_the_highest_filled_state_percent": {"Ag 4d": 83, "F 2p": 15, "the rest": 2}, "shares_of_the_lowest_empty_state_percent": {"Pu 5f": 95, "F 2p": 3, "the rest": 2}, "other_spins_edge_below_the_valence_band_top_eV": 0.14, "other_spins_edge_above_the_conduction_band_bottom_eV": 0.47, "top_and_bottom_have_opposite_spins": false}, "ground_state": {"method": "r²SCAN+U", "program": "dft", "energy_above_hull_meV_per_atom": 96, "magnetic_order": "ferromagnetic", "kind_of_order_is_decided_in_this_method": false}, "notes_on_the_results": {"notes": ["The remaining notes are on the crystal's structure and ground state.", "Another structure of this formula, one built by analogy with a form of AgUF₆, in space group P4_2/mcm, lies 9 meV per atom below the crystal.", "The ground state's moments on plutonium are the spins alone, without the orbital moments that spin–orbit coupling brings. The real moments on plutonium, and their order, may be quite different, or they may vanish.", "The magnetic order is undecided, since the lowest states are too close to rank with confidence.", "The gap depends on the order: in r²SCAN+U and on the same k-points, another state, with opposed spins and no net moment, has a gap that is 0.09 eV wider.", "The electrons with a U may settle in several states, and this is the lowest that a search found in this cell."]}, "run_times": {"this_property": ["r²SCAN+U single point with density of states (16 atoms, 108 k-points, 720-point k-mesh for the density of states, spin-polarised): 1.7 min on 16 vCPUs (Intel Xeon)."]}}